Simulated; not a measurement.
{"formula": "SnSe2", "space_group": "P-3m1", "property": "relaxed structure and ground state", "method": {"name": "r²SCAN", "program": "ABINIT 10.8.3", "in_general": "The crystal is relaxed with density functional theory in ABINIT, a plane-wave PAW code, using r²SCAN, a meta-GGA functional, with spin. DFT starts from a learned potential's guess (PET-MAD or PET-OMat) where that lies near the starting structure, and from the starting structure too where the guess goes far. A few collinear magnetic orders are tried wherever a moment survives, and the relaxation keeps the starting symmetry unless such an order lowers it. All this is at 0 K, for perfectly ordered crystals, without zero-point energy, spin–orbit coupling, a Hubbard U or long-range dispersion forces. ABINIT's PAW files are the JTH set, which was made with PBE."}, "values": {"volume_Å3_per_atom": 27.72, "density_g_per_cm3": 5.52, "formation_energy_eV_per_atom": -0.427, "band_gap_eV": 0.99, "least_direct_gap_eV": 1.43, "magnetic_order": "none"}, "structure": {"cell": {"a": 3.84, "c": 6.513}, "sites": [["Sn", "1a", 0, 0, 0], ["Se", "2d", "1/3", "2/3", 0.2417]], "relaxed_in": "r²SCAN", "starting_structure": "a measured one from the Crystallography Open Database", "before_relaxation": {"space_group": "P-3m1", "cell": {"a": 3.811, "c": 6.136}, "sites": [["Sn", "1a", 0, 0, 0], ["Se", "2d", "1/3", "2/3", 0.249]]}}, "measured": ["Measured at an unlisted temperature: a = 3.811 Å and c = 6.136 Å (Liu and Chang, Journal of Alloys and Compounds, 1992; COD 1548807). The relaxed volume is 7.8% larger. In the measured cell, the relaxed fractional coordinates put every atom within 0.05 Å of its measured place."], "notes_on_the_results": {"notes": ["Relaxed SnSe₂: space group P-3m1, 3 atoms in the primitive cell, 27.72 Å³ per atom, 5.52 g/cm³", "Neighbours: Sn has 6 Se at 2.72 Å [SnSe₆ octahedron]. Se has 3 Sn at 2.72 Å. The shortest Sn–Sn distance is 3.84 Å.", "The strongest bonds, judged by their lengths, form layers, and the shortest contact between those is Se–Se at 4.03 Å.", "Formation energy: −0.427 eV per atom, from grey Sn (space group Fd-3m) and trigonal Se (space group P3_121).", "Magnetism: no moments survive from a start with parallel spins.", "Band gap (r²SCAN): 0.99 eV, indirect, from a point near k = (0.15, 0, 0.14) to a point near k = (0, 0.47, 0.36). The least direct gap is 1.43 eV, at a point near k = (0, 0.47, 0.31). Here k is in the reciprocal axes of the conventional cell."]}, "run_times": {"this_calculation": ["ABINIT, r²SCAN single point (3 atoms, 75 k-points, spin-polarised, light settings): 46 s on 16 vCPUs (AMD EPYC).", "The learned potential PET-OMat, finite-difference Hessian to precondition DFT's relaxation, 2 runs (3 atoms): 8 to 10 s each on 4 vCPUs.", "ABINIT, r²SCAN relaxation, 2 runs (3 atoms, 4 steps): 2.0 min (75 k-points) and 3.2 min (288 k-points) on 16 vCPUs (AMD EPYC).", "ABINIT, r²SCAN single point with band energies (3 atoms, 144 k-points, bands at 200 k-points): 73 s on 16 vCPUs (AMD EPYC).", "Together these used 1.9 vCPU-hours."]}}